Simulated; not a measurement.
{"material": "amorphous SiO₂/largely crystalline HfO₂ with an oxide layer of 75% Mo and 25% Pb", "family": "dipole layers between amorphous silica and largely crystalline hafnia", "design": {"dopant": "Mo", "codopant": "Pb", "share": 25}, "added_cations_1e14_per_cm2": {"Mo": 5.44, "Pb": 1.81}, "method": "Learned potentials made this structure. NEP89 quenched the two films, and PET-MAD relaxed them, and then, with every mass set to 25 u, melted the middle of the stack at 5000 K, held it at 3200 K for 4.5 ps, cooled it to 1400 K in 9 ps and then to 100 K, and relaxed it. r²SCAN at 500 eV (PAW, Γ point, dipole correction) then relaxed it for up to 12 steps, towards 0.12 eV/Å. Atoms tagged 0 stayed where the potentials put them, and those tagged 2 moved as one body. The undoped stacks' and crystalline oxides' values were calculated beforehand in the DFT code, with the same PAW files. A threshold shift is the vacuum step of a blank, which is the same stack with a layer of HfO₂, less this stack's.", "check_against_measurements": "This method missed its check: for six elements, differences between mean shifts were 0.32 V off, where 0.25 was allowed and predicting no change gives 0.44. That supports a large change's direction, and not its size. The other quantities are unchecked. No measured shift was compared for Mo. No measured shift was compared for Pb.", "limits": "There is no silicon channel, gate metal or fixed charge, and the layer was put at the interface by hand. The potentials have no explicit long-range electrostatics. PET-MAD's energies favour large dipoles more than r²SCAN's do, so it probably exaggerates differences between layers. The slab's free faces can set its gap. The melt's height is fixed by an assumed volume for each oxide, which the added thickness mostly repeats.", "note": "This is one small glass. Its step scatters from glass to glass by 0.6 to 1.2 V, depending on the layer, so only the mean of many is a prediction. A state's shares are as the DFT code divides it among the atoms, and another division would give other shares.", "zero_of_the_shifts": "The blank only adds HfO₂ to HfO₂, which should shift nothing, yet its vacuum step lies 0.26 ± 0.05 V from that of the stack with no layer, for an unknown cause. So the zero of these shifts is unsure by about that much, and those from the blank were mostly more negative than the measured ones.", "threshold_shift_of_all_cells_V": {"mean": -0.467, "standard_error": 0.072, "cells": 124, "mean_from_the_stack_with_no_layer": -0.209}, "left_out_of_the_mean_because": "the gap was under 0.2 eV", "r2SCAN": {"vacuum_step_hafnia_less_silica_eV": -3.12, "slab_gap_eV": 0.036, "highest_filled_state_shares": {"O": 0.94, "Si": 0.06, "Hf": 0.0, "Mo": 0.0, "Pb": 0.0}, "lowest_empty_state_shares": {"O": 0.34, "Si": 0.0, "Hf": 0.04, "Mo": 0.61, "Pb": 0.0}, "threshold_shift_V": 1.854, "largest_force_left_eV_per_angstrom": 0.093, "dopants": {"Mo": {"effective_coordination_number": 4.15, "oxygen_bond_angstrom": 1.799, "share_of_its_oxygens_on_Si": 0.22, "share_of_its_oxygens_on_Hf": 0.48}, "Pb": {"effective_coordination_number": 3.5, "oxygen_bond_angstrom": 2.408, "share_of_its_oxygens_on_Si": 0.33, "share_of_its_oxygens_on_Hf": 0.11}}, "Si_O_Si_bridges": 43, "oxygens_on_one_Si": 10, "O_O_bonds": 0}, "structure_from_the_learned_potentials": {"cell_angstrom": [10.5, 10.5, 31.0], "elements": "O O Si O O O O O O Si Si O Si Si Si O O O Si O O O Si O O O Si Si O O Si O O O Si O Si O O Si O O O O O Si O Si O Si Si O O Si Si Si O O O O O Si O O O O Si Si O O O O Hf O O Hf Hf O O Hf O O O Hf O O O O O O O O O Hf O O O Hf Hf O O Hf O Hf O O Hf O Hf O Hf O O O Hf O Hf Hf O O O O O Hf Hf O Hf Hf Hf Hf O O O O O O Hf O O O O Hf O O Mo Mo Mo O O O O Mo O O O O Pb O O Mo O O O O O O O O Mo O O Pb", "tags": "0111101110000010111110111110000101101110001000100110001101101110110101012112212111112221121122221122211112222121211112222211211211111122112222221111111111111111111111111111", "positions_angstrom": [[4.499, 5.243, 8.306], [2.063, 2.608, 9.85], [6.761, 6.679, 11.265], [6.807, 5.398, 16.047], [1.432, 6.475, 11.286], [5.368, 9.921, 8.136], [7.195, 5.915, 12.633], [5.672, 7.697, 11.903], [7.679, 9.168, 13.076], [0.792, 3.009, 8.957], [7.914, 2.068, 6.683], [8.447, 5.785, 8.816], [2.76, 0.124, 5.942], [0.438, 2.083, 6.172], [8.644, 7.414, 9.047], [2.792, 8.955, 5.529], [10.017, 2.909, 15.309], [8.302, 8.334, 7.84], [10.351, 4.012, 14.159], [7.787, 7.607, 10.464], [10.197, 7.469, 9.621], [0.823, 3.657, 5.788], [2.714, 5.717, 11.849], [5.837, 0.964, 10.15], [0.608, 7.597, 14.39], [8.123, 3.466, 11.99], [10.12, 2.709, 16.928], [3.788, 9.513, 8.33], [1.086, 4.467, 8.238], [6.609, 2.054, 5.678], [2.963, 7.455, 6.36], [3.829, 6.055, 10.753], [4.731, 3.863, 6.052], [3.636, 1.501, 11.574], [4.768, 5.088, 9.864], [4.02, 1.155, 5.524], [3.19, 2.922, 10.947], [6.893, 2.17, 16.391], [1.072, 4.955, 14.58], [8.201, 5.135, 7.359], [9.337, 1.757, 5.929], [6.716, 5.608, 6.79], [0.06, 3.302, 12.7], [8.079, 3.522, 7.387], [2.84, 0.066, 7.562], [6.01, 0.874, 8.552], [6.244, 5.533, 10.268], [5.057, 2.26, 6.21], [9.622, 5.495, 6.589], [9.64, 3.758, 11.404], [4.567, 0.307, 10.96], [3.342, 8.028, 7.837], [1.396, 0.926, 5.482], [5.08, 5.308, 6.777], [10.397, 6.794, 11.055], [7.683, 4.517, 13.21], [7.493, 1.018, 7.873], [9.947, 10.119, 14.12], [2.635, 4.083, 11.96], [1.676, 6.366, 6.376], [4.517, 3.555, 10.277], [1.715, 6.442, 14.448], [10.034, 3.034, 10.017], [4.261, 6.503, 5.979], [3.694, 9.819, 9.979], [9.675, 5.354, 11.236], [0.707, 5.04, 6.726], [6.097, 8.9, 12.869], [0.707, 1.94, 7.754], [8.567, 7.958, 15.298], [5.08, 1.998, 7.823], [7.386, 8.028, 19.958], [9.096, 4.761, 23.979], [0.492, 2.611, 19.805], [5.584, 10.338, 21.904], [3.844, 2.174, 25.084], [7.344, 2.175, 25.086], [4.038, 1.287, 16.901], [5.593, 6.123, 25.459], [7.541, 0.938, 17.916], [2.171, 10.371, 21.834], [3.886, 10.29, 19.942], [8.699, 10.152, 21.608], [2.188, 9.09, 20.007], [0.34, 8.897, 23.703], [9.097, 3.319, 25.508], [3.844, 8.897, 23.7], [3.984, 4.85, 20.164], [5.534, 8.681, 14.426], [3.848, 6.175, 23.501], [9.509, 3.856, 17.871], [7.467, 5.13, 19.826], [7.338, 8.896, 23.701], [9.088, 10.009, 23.986], [7.342, 6.177, 23.501], [9.089, 0.875, 25.459], [2.066, 5.118, 21.841], [0.294, 6.46, 21.422], [5.592, 10.013, 23.989], [7.348, 3.646, 23.693], [2.093, 3.316, 25.502], [0.465, 1.334, 21.403], [3.407, 9.477, 15.988], [5.808, 3.955, 19.975], [9.102, 5.038, 21.808], [0.344, 6.177, 23.499], [5.596, 4.763, 23.978], [5.592, 0.878, 25.465], [0.341, 7.42, 25.089], [2.213, 2.447, 21.608], [3.842, 7.421, 25.089], [4.808, 7.002, 17.467], [9.088, 8.565, 25.513], [5.761, 5.07, 21.826], [9.219, 3.797, 19.919], [5.626, 7.58, 21.755], [7.397, 6.449, 21.434], [0.342, 2.174, 25.083], [2.092, 6.121, 25.455], [3.846, 3.645, 23.691], [2.092, 0.874, 25.456], [0.34, 0.926, 23.5], [3.982, 7.78, 19.875], [7.284, 1.228, 21.296], [7.338, 7.421, 25.09], [2.024, 7.605, 21.406], [2.047, 4.016, 20.108], [2.092, 10.008, 23.984], [5.557, 9.029, 20.329], [3.894, 6.428, 21.428], [7.516, 2.478, 19.45], [0.298, 10.152, 20.274], [3.305, 2.426, 19.315], [5.52, 2.367, 21.232], [3.85, 0.926, 23.502], [2.092, 8.564, 25.512], [3.809, 1.185, 21.423], [6.693, 0.152, 19.658], [7.339, 0.927, 23.502], [0.344, 3.646, 23.689], [5.589, 8.568, 25.518], [2.096, 4.76, 23.978], [9.092, 6.123, 25.457], [5.595, 3.321, 25.504], [2.634, 1.585, 17.844], [9.438, 8.525, 13.867], [5.938, 3.872, 16.191], [9.016, 4.919, 14.056], [5.55, 3.893, 17.982], [0.34, 5.143, 19.916], [9.385, 1.32, 17.304], [9.198, 8.988, 20.133], [2.887, 6.359, 13.327], [4.389, 3.997, 15.542], [6.698, 3.608, 14.126], [9.09, 2.263, 21.451], [7.451, 1.463, 14.07], [2.51, 5.246, 18.255], [9.843, 7.814, 12.193], [3.076, 6.748, 17.527], [5.145, 0.888, 14.597], [6.312, 9.976, 16.94], [2.085, 8.057, 18.191], [10.468, 7.798, 19.694], [2.584, 6.648, 15.812], [9.108, 7.621, 21.703], [1.894, 0.108, 18.306], [1.31, 2.589, 17.072], [4.983, 9.99, 15.62], [5.276, 10.154, 12.262], [8.745, 9.66, 18.564], [7.323, 7.312, 17.124]]}, "structure_after_r2SCAN": {"cell_angstrom": [10.5, 10.5, 31.0], "elements": "O O Si O O O O O O Si Si O Si Si Si O O O Si O O O Si O O O Si Si O O Si O O O Si O Si O O Si O O O O O Si O Si O Si Si O O Si Si Si O O O O O Si O O O O Si Si O O O O Hf O O Hf Hf O O Hf O O O Hf O O O O O O O O O Hf O O O Hf Hf O O Hf O Hf O O Hf O Hf O Hf O O O Hf O Hf Hf O O O O O Hf Hf O Hf Hf Hf Hf O O O O O O Hf O O O O Hf O O Mo Mo Mo O O O O Mo O O O O Pb O O Mo O O O O O O O O Mo O O Pb", "tags": "0111101110000010111110111110000101101110001000100110001101101110110101012112212111112221121122221122211112222121211112222211211211111122112222221111111111111111111111111111", "positions_angstrom": [[4.499, 5.243, 8.306], [2.04, 2.616, 9.893], [6.744, 6.527, 11.366], [6.96, 5.278, 16.09], [1.358, 6.216, 11.271], [5.368, 9.921, 8.136], [7.122, 5.731, 12.741], [5.664, 7.561, 12.003], [7.704, 9.069, 13.105], [0.792, 3.009, 8.957], [7.914, 2.068, 6.683], [8.447, 5.785, 8.816], [2.76, 0.124, 5.942], [0.438, 2.083, 6.172], [8.595, 7.392, 9.153], [2.792, 8.955, 5.529], [10.213, 2.828, 15.346], [8.148, 8.416, 8.083], [10.426, 3.941, 14.178], [7.821, 7.449, 10.641], [10.167, 7.436, 9.689], [0.823, 3.657, 5.788], [2.71, 5.62, 11.855], [5.843, 0.934, 10.16], [0.619, 7.54, 14.502], [8.159, 3.317, 12.066], [10.392, 2.653, 16.96], [3.788, 9.513, 8.33], [1.086, 4.467, 8.238], [6.609, 2.054, 5.678], [2.963, 7.455, 6.36], [3.802, 5.981, 10.746], [4.731, 3.863, 6.052], [3.645, 1.429, 11.586], [4.757, 5.025, 9.856], [4.02, 1.155, 5.524], [3.201, 2.858, 10.972], [7.117, 2.066, 16.48], [1.114, 4.924, 14.601], [8.201, 5.135, 7.359], [9.337, 1.757, 5.929], [6.716, 5.608, 6.79], [0.115, 3.281, 12.696], [8.079, 3.522, 7.387], [2.84, 0.066, 7.562], [6.01, 0.874, 8.552], [6.234, 5.428, 10.321], [5.057, 2.26, 6.21], [9.622, 5.495, 6.589], [9.64, 3.704, 11.424], [4.588, 0.249, 10.966], [3.342, 8.028, 7.837], [1.396, 0.926, 5.482], [5.08, 5.308, 6.777], [10.358, 6.698, 11.087], [7.708, 4.36, 13.283], [7.493, 1.018, 7.873], [9.93, 10.036, 14.22], [2.725, 3.996, 12.053], [1.676, 6.366, 6.376], [4.5, 3.488, 10.252], [1.75, 6.409, 14.471], [10.028, 3.031, 10.018], [4.261, 6.503, 5.979], [3.699, 9.778, 9.989], [9.542, 5.305, 11.307], [0.707, 5.04, 6.726], [6.113, 8.809, 12.894], [0.707, 1.94, 7.754], [8.561, 7.803, 15.316], [5.08, 1.998, 7.823], [7.701, 8.063, 20.08], [9.434, 4.883, 24.074], [0.824, 2.643, 19.874], [5.925, 10.441, 22.009], [4.183, 2.296, 25.179], [7.683, 2.297, 25.181], [4.282, 1.258, 16.993], [5.932, 6.245, 25.554], [7.819, 0.895, 17.983], [2.504, 10.443, 21.937], [4.21, 10.331, 20.048], [9.068, 10.263, 21.728], [2.526, 9.086, 20.07], [0.679, 9.019, 23.798], [9.435, 3.44, 25.603], [4.182, 9.018, 23.795], [4.299, 4.934, 20.199], [5.608, 8.583, 14.48], [4.186, 6.297, 23.596], [9.836, 3.829, 17.913], [7.789, 5.17, 19.899], [7.677, 9.017, 23.796], [9.427, 10.131, 24.081], [7.68, 6.298, 23.596], [9.428, 0.997, 25.554], [2.404, 5.189, 21.927], [0.634, 6.523, 21.496], [5.93, 10.135, 24.084], [7.687, 3.768, 23.788], [2.432, 3.438, 25.597], [0.784, 1.393, 21.488], [3.669, 9.377, 16.227], [6.123, 4.006, 20.033], [9.434, 5.136, 21.906], [0.683, 6.299, 23.594], [5.935, 4.885, 24.072], [5.931, 1.0, 25.56], [0.679, 7.542, 25.184], [2.528, 2.519, 21.716], [4.181, 7.543, 25.184], [4.978, 6.785, 17.504], [9.427, 8.686, 25.608], [6.076, 5.151, 21.905], [9.548, 3.827, 19.951], [5.971, 7.655, 21.912], [7.737, 6.514, 21.516], [0.681, 2.295, 25.178], [2.43, 6.243, 25.55], [4.185, 3.767, 23.786], [2.431, 0.996, 25.551], [0.679, 1.048, 23.595], [4.364, 7.853, 20.003], [7.617, 1.31, 21.37], [7.677, 7.542, 25.185], [2.383, 7.665, 21.518], [2.376, 4.053, 20.194], [2.43, 10.13, 24.079], [5.909, 9.081, 20.474], [4.244, 6.494, 21.511], [7.851, 2.507, 19.529], [0.65, 10.222, 20.368], [3.567, 2.394, 19.419], [5.84, 2.438, 21.297], [4.188, 1.048, 23.597], [2.43, 8.686, 25.607], [4.122, 1.248, 21.491], [7.026, 0.193, 19.762], [7.678, 1.048, 23.598], [0.683, 3.768, 23.784], [5.928, 8.689, 25.613], [2.434, 4.882, 24.072], [9.431, 6.245, 25.552], [5.933, 3.442, 25.599], [2.888, 1.549, 17.94], [9.459, 8.434, 13.921], [6.123, 3.742, 16.252], [9.039, 4.777, 14.125], [5.83, 3.787, 18.072], [0.673, 5.183, 20.001], [9.651, 1.284, 17.385], [9.552, 9.06, 20.251], [2.855, 6.37, 13.292], [4.534, 3.888, 15.707], [6.769, 3.424, 14.222], [9.422, 2.359, 21.525], [7.623, 1.295, 14.046], [2.737, 5.019, 18.217], [9.929, 7.748, 12.267], [3.257, 6.551, 17.502], [5.351, 0.763, 14.702], [6.587, 9.868, 17.019], [2.432, 7.845, 18.361], [10.866, 7.869, 19.833], [2.672, 6.612, 15.808], [9.445, 7.706, 21.802], [2.212, 0.025, 18.366], [1.565, 2.492, 17.096], [5.218, 9.872, 15.74], [5.31, 10.063, 12.264], [9.064, 9.65, 18.664], [7.538, 7.147, 17.204]]}, "run_times": ["melt and quench of 2 cells with the learned potential PET-MAD, 64 runs (172 atoms): 2,298 to 9,386 s each on 4 vCPUs (AMD EPYC, Intel Xeon).", "r²SCAN relaxation, 128 runs (172 atoms): 112 to 1,208 s each on 16 vCPUs (AMD EPYC, Intel Xeon).", "HSE06 single point, 4 runs (172 atoms): 526 to 946 s each on 16 vCPUs (AMD EPYC, Intel Xeon)."]}